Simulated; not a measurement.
{"formula": "Tl2CaThSe4", "space_group": "P2/m", "property": "orbital make-up of the electronic states", "method": {"name": "r²SCAN+rVV10, with Löwdin's projections of the states", "program": "our DFT code", "known_error": "In our tests on 61 crystals, our DFT code and VASP agreed within 0.05 eV on a centre and 1 point on a share nine times in ten, but another choice of orbitals often changes a share by 10 to 60% of itself, and typically moves a centre by 0.1 eV, or by 0.3 for an early metal's d and 0.7 for a metal's p."}, "notes": ["Our DFT code projects the states on free atoms' orbitals, made orthogonal by Löwdin's method, and our own script averages over energy, so counts and shares are approximate.", "A shell's centre is the mean energy of the middle 80% of its filled states, over all its element's atoms, and its marks are the means around their 10% and 90% points. Its count includes its share of the bonds, so a formally empty shell has one too.", "Energies are from the valence-band top, and states are counted down to −12 eV, or −17 for Tl 6s, Tl 6p, Th 6d and Se 4p. A shell may have gaps between its marks, so its centre is a mean and needn't be a level. Weight in a distant band can pull a mark far out, and the centre too.", "The shares of the highest filled and the lowest empty state are means over any states that are degenerate with them. Those within 0.3 eV can differ, since a flatter band nearby can outweigh that state.", "In reality the 5f states of Th are much changed by spin–orbit coupling and by correlation, which are left out, so their figures are only a rough guide.", "The rest of the states lies in shells that aren't named, such as most elements' outer s, or in no orbital, as between the atoms. Most metals' empty p shells aren't projected on, so their neighbours' counts and shares take in part of that weight.", "The empty d shell of Ca is projected on for the shares, and not for the counts.", "The d shells of Ca and Th are wide enough to take in part of the neighbours' states, so their weight in the filled states can be too high.", "The f shell of Th is empty in the free atom, so its count is mixed in from other states, and its weight in the filled states depends much on the projection.", "r²SCAN puts the empty f levels of Th too low, so their share of the lowest empty states can be too high.", "These states are calculated without spin–orbit coupling, which would split Se 4p, Th 5f, Th 6d and Tl 6p.", "The remaining notes are on the crystal's structure and ground state.", "The gap in r²SCAN+rVV10 is typically 20 to 30% too narrow, by our tests.", "With spin–orbit coupling a gap in r²SCAN+rVV10 is usually too narrow, so it needn't be nearer the real one than the gap without."], "values": {"filled_shells": {"Tl 6s": {"electrons_per_atom": 1.9, "centre_eV": -4.64, "lower_mark_eV": -5.9, "upper_mark_eV": -1.1}, "Tl 6p": {"electrons_per_atom": 0.9, "centre_eV": null, "lower_mark_eV": null, "upper_mark_eV": -1.7}, "Th 6d": {"electrons_per_atom": 2.3, "centre_eV": null, "lower_mark_eV": null, "upper_mark_eV": -1.6}, "Th 5f": {"electrons_per_atom": 0.6, "centre_eV": -1.69, "lower_mark_eV": -3.2, "upper_mark_eV": -0.9}, "Se 4p": {"electrons_per_atom": 4.7, "centre_eV": -2.25, "lower_mark_eV": -3.9, "upper_mark_eV": -1.2}}, "shares_within_0.3_eV_of_the_valence_band_top_percent": {"Se 4p": 66, "Tl 6s": 21, "Th 5f": 8, "Th 6d": 1, "Ca 3d": 1, "Tl 6p": 1, "the rest": 2}, "shares_within_0.3_eV_of_the_conduction_band_bottom_percent": {"Th 6d": 46, "Th 5f": 22, "Tl 6p": 13, "Se 4p": 7, "Ca 3d": 2, "the rest": 8}, "shares_of_the_highest_filled_state_percent": {"Se 4p": 67, "Tl 6s": 21, "Th 5f": 10, "the rest": 2}, "shares_of_the_lowest_empty_state_percent": {"Th 6d": 71, "Se 4p": 10, "Ca 3d": 6, "the rest": 13}}, "structure": {"cell": {"a": 7.322, "b": 4.299, "c": 8.056, "beta": 107.86}, "sites": [["Tl", "1a", 0, 0, 0], ["Tl", "1e", 0.5, 0.5, 0], ["Ca", "1f", 0, 0.5, 0.5], ["Th", "1g", 0.5, 0, 0.5], ["Se", "2m", 0.2444, 0, 0.7089], ["Se", "2n", 0.2683, 0.5, 0.2885]], "relaxed_in": "r²SCAN+rVV10", "starting_structure": "a calculated one from the Alexandria database"}, "ground_state": {"method": "r²SCAN+rVV10", "program": "our DFT code", "energy_above_hull_meV_per_atom": 18, "magnetic_order": "none"}, "notes_on_the_results": {"notes": ["Part of Tl 6p lies far down, among the s bands, which pull its lower mark down to −12.3 eV, and can pull its centre too, which comes out at −4.26 eV, so neither is given as a value.", "Part of Th 6d lies far down, among the s bands, which pull its lower mark down to −12.0 eV, and can pull its centre too, which comes out at −3.73 eV, so neither is given as a value."]}, "run_times": {"this_property": ["Our DFT code, r²SCAN+rVV10 single point with density of states, 2 runs (8 atoms, 96 k-points, 832-point k-mesh for the density of states): 33 to 36 s each on 16 vCPUs (Intel Xeon).", "Of these, the runs added for the analysis of the shells (methods run: r²SCAN+rVV10) used 8.8 vCPU-minutes.", "Of these, the runs added for the analysis of the band edges (methods run: r²SCAN+rVV10) used 9.6 vCPU-minutes.", "A calculation may also rest on runs that weren't added for it."]}}